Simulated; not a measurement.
{"formula": "Fe3Al", "space_group": "Fm-3m", "property": "the elastic constants, and the bulk, shear and Young's moduli", "method": {"name": "small strains, starting from the crystal as relaxed in r²SCAN+rVV10", "program": "our DFT code", "run_in": "r²SCAN+rVV10", "as_run": ["Our DFT code strained the relaxed crystal, in r²SCAN+rVV10."], "in_general": "The cell is strained slightly along each independent direction, its atoms are relaxed, and the elastic constants are read from the stresses, in the ground state's own method and magnetic order. The moduli are Hill's means for a dense polycrystal at 0 K. They say how a perfect crystal gives at first, and nothing of when it yields or breaks. Our DFT code, VASP or ABINIT gives the forces and stresses, and our own scripts fit the constants to them. Outside our DFT code they also relax the atoms, and they correct VASP's stress for its cutoff."}, "notes": ["Our DFT code strained the relaxed crystal, in r²SCAN+rVV10."], "caution": "Some of these results are doubtful; see the notes after them.", "values": {"bulk_modulus_in_GPa": null, "shear_modulus_in_GPa": null, "Young's_modulus_in_GPa": null}, "structure": {"cell": {"a": 5.767}, "sites": [["Fe", "4a", 0, 0, 0], ["Fe", "8c", 0.25, 0.25, 0.25], ["Al", "4b", 0.5, 0.5, 0.5]], "relaxed_in": "r²SCAN+rVV10", "starting_structure": "a calculated one from the Materials Project"}, "notes_on_the_results": {"notes": ["Stiffness: no reliable result. A strained cell lies 1.4 meV per atom lower than it would if its stress were linear in the strain, so the stresses give no reliable elastic constants. That can happen where a strain lets an open shell's orbitals or spins settle into another state, or where the crystal is near an instability.", "A linear fit to the stresses all the same gives, in GPa, C₁₁ = 43.6, C₁₂ = 210, C₄₄ = 96.0 (atoms relaxed under strains of about 2%). By those the crystal would be mechanically unstable. These numbers may be far off, and don't count as results."]}, "run_times": {"this_calculation": ["Our DFT code, r²SCAN+rVV10 relaxation in a fixed cell for the elastic constants, 3 runs (4 atoms, 18×18×18 k-mesh, spin-polarised): from 17 s (1 step) to 88 s (3 steps) on 16 vCPUs, summing to 2.4 min."]}}